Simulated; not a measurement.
{"material": "Ti₂Ga on F-terminated diamond(111)", "family": "contacts to diamond", "design": {"semiconductor": "diamond", "face": "(111)", "contact": "Ti2Ga", "termination": "F"}, "name": "Ti₂Ga on F-terminated diamond(111)", "semiconductor": "diamond", "semiconductor_face": "(111)", "contact": "Ti2Ga", "contact_structure": "relaxed from COD 1522382", "contact_space_group": "P6_3/mmc", "spin": "none, so any magnetic order is left out", "terminating_element": "F", "segregated_element": null, "method": "Periodic cells of alternating semiconductor and contact, each with two interfaces and its own orientation of the contact, which takes the strain. The learned potential PET-MAD chose each cell's endings and arrangement. Our DFT code then relaxed all but the semiconductor's middle in r²SCAN (PAW, 480 eV). A barrier joins r²SCAN's Fermi level to the bulk's HSE06 band edges through the electrostatic potential in that middle, with spin–orbit coupling in the valence edge. It and the interface energy are means of the cell's two interfaces. The interface energy is against the bulk semiconductor and the strained contact, whose strain energy is the learned potential's, at the chemical potentials given, which are in the middle of any range that is left free, and against the pure element for any added atoms. That with no reservoir has each cell at the potentials that favour it least, of those that the two crystals allow. A relaxation has settled once its forces are under 0.12 eV/Å and the next step promises under 0.03 eV, or once they are under 0.35 eV/Å and two steps have gained under 0.03 eV.", "check_against_measurements": {"summary": "This method failed its comparison with measurements on such contacts. Against published hole barriers of 38 contacts on bare or terminated diamond, it was 0.62 eV off (root mean square), and 0.31 eV too high on average. The difference between two contacts or terminations was 0.66 eV off, which ties with the 0.67 eV of predicting none. Compounds and interface energies are unchecked. That comparison came before terminated faces were made to keep their order, and a rerun of most of those cases was no better. The calculated gap is 5.30 eV, against a measured 5.47 (as quoted by Baumann and Nemanich, Journal of Applied Physics 83, 2072, 1998). So these values are this method's, and aren't known to be a real contact's.", "properties": {}}, "notes": ["the interface energy includes the added atoms' binding, against their own gas or crystal, so it can be negative", "every interface is clean and at 0 K; the search lets the outer 3 to 4 Å of each crystal mix, which for a reactive metal can take up most or all of the contact, as that may be only 11 Å thick", "the search is short and can miss the lowest arrangement, and the barriers have no image lowering or band bending", "the k-mesh is shifted to leave out the zone's centre, so states at a band's very edge aren't sampled; a negative barrier means that the Fermi level lies in the band, and its size is rough", "VASP supplied the band edges' small steps from the k-mesh to the true extrema, and the spin–orbit shift", "each face has one terminating atom for each of its outer atoms, and the search favoured arrangements that keep that layer on it under the contact"], "caution": "Some of these results are doubtful; see the notes after them.", "electron_barrier_eV": 0.25, "hole_barrier_eV": 5.04, "hse06_band_gap_eV": 5.3, "interface_energy_J_per_m2": -3.68, "interface_energy_with_no_reservoir_J_per_m2": -3.45, "values_are": "means over the cells", "cells_without_a_result": 0, "barrier_standard_error_eV": 0.16, "barrier_standard_error_is": "from the 0.23 eV by which such a contact's cells usually scatter", "chemical_potentials_against_the_elements_eV": {"C": 0.0, "Ti": -0.35, "Ga": -0.69}, "cells": [{"contact_face": "(0001)", "contact_strains_percent": [-3.1, -3.1], "area_angstrom2": 32.9, "formula": "C108F12Ga8Ti18", "electron_barrier_eV": 0.22, "hole_barrier_eV": 5.07, "interface_energy_J_per_m2": -3.49, "k_mesh": [6, 4, 1], "largest_force_eV_per_angstrom": 0.304, "relaxation_settled": true, "thickest_mixed_layer_angstrom": 0.0, "contact_atoms": 26, "contact_atoms_over_3.6_angstrom_from_the_semiconductors": 26, "structure_from_the_learned_potential": {"lattice_angstrom": [[0.0, 4.361, 0.0], [-7.553, 0.0, 0.0], [-0.015, 0.007, 34.502]], "species": ["Ti", "Ti", "Ti", "Ti", "Ga", "Ga", "Ti", "Ti", "F", "F", "F", "F", "F", "F", "C", "C", "C", "C", "C", "C", "C", "C", "C", "C", "C", "C", "C", "C", "C", "C", "C", "C", "C", "C", "C", "C", "C", "C", "C", "C", "C", "C", "C", "C", "C", "C", "C", "C", "C", "C", "C", "C", "C", "C", "C", "C", "C", "C", "C", "C", "C", "C", "C", "C", "C", "C", "C", "C", "C", "C", "C", "C", "C", "C", "C", "C", "C", "C", "C", "C", "C", "C", "C", "C", "C", "C", "C", "C", "C", "C", "C", "C", "C", "C", "C", "C", "C", "C", "C", "C", "C", "C", "C", "C", "C", "C", "C", "C", "C", "C", "C", "C", "C", "C", "C", "C", "C", "C", "C", "C", "C", "C", "F", "F", "F", "F", "F", "F", "Ti", "Ti", "Ga", "Ga", "Ti", "Ti", "Ti", "Ti", "Ga", "Ga", "Ti", "Ti", "Ti", "Ti", "Ga", "Ga", "Ti", "Ti"], "cartesian_positions_angstrom": [[-5.022, 1.448, -14.449], [-1.247, 3.628, -14.447], [-3.767, 3.631, -13.314], [0.013, 1.451, -13.31], [-2.504, 1.452, -12.919], [-6.282, 3.633, -12.91], [-5.019, 1.457, -11.721], [-1.255, 3.636, -11.721], [-2.515, 2.9, -9.858], [-3.77, 0.718, -9.862], [-5.024, 2.912, -9.864], [-1.252, 0.723, -9.859], [0.011, 2.893, -9.859], [-6.293, 0.72, -9.862], [-3.779, 0.726, -8.439], [-2.51, 2.905, -8.44], [-5.032, 2.9, -8.444], [-6.29, 0.727, -8.442], [-1.255, 0.715, -8.439], [-0.004, 2.904, -8.44], [-6.292, 3.629, -7.971], [-3.772, 3.63, -7.968], [-2.514, 1.449, -7.969], [-1.257, 3.629, -7.96], [-5.036, 1.45, -7.964], [0.001, 1.449, -7.967], [-6.293, 3.631, -6.414], [-3.772, 3.629, -6.414], [-2.517, 1.452, -6.412], [-1.256, 3.627, -6.41], [-5.031, 1.448, -6.41], [0.004, 1.451, -6.413], [-6.289, 2.176, -5.902], [-1.254, 2.173, -5.903], [-7.551, 4.357, -5.902], [-3.776, 2.176, -5.902], [-5.03, -0.007, -5.901], [-2.512, -0.004, -5.903], [-1.254, 2.178, -4.362], [-3.777, 2.18, -4.361], [-6.292, 2.178, -4.36], [0.005, 4.359, -4.361], [-5.033, 4.357, -4.361], [-2.516, -0.002, -4.361], [-3.775, 0.725, -3.852], [-5.034, 2.904, -3.85], [-1.255, 0.724, -3.851], [-2.516, 2.903, -3.853], [-6.29, 0.724, -3.851], [-7.549, 2.903, -3.852], [-3.777, 0.727, -2.313], [-5.036, 2.907, -2.313], [-1.259, 0.727, -2.313], [-2.518, 2.907, -2.313], [-6.294, 0.727, -2.313], [-7.553, 2.907, -2.313], [-2.518, 1.454, -1.799], [-3.777, 3.634, -1.799], [0.0, 1.454, -1.799], [-1.259, 3.634, -1.799], [-5.036, 1.454, -1.799], [-6.294, 3.634, -1.799], [-2.518, 1.454, -0.257], [-3.777, 3.634, -0.257], [0.0, 1.454, -0.257], [-1.259, 3.634, -0.257], [-5.036, 1.454, -0.257], [-6.294, 3.634, -0.257], [-1.259, 2.18, 0.257], [-2.518, 4.361, 0.257], [-6.294, 2.18, 0.257], [0.0, 4.361, 0.257], [-3.777, 2.18, 0.257], [-5.036, 4.361, 0.257], [-1.259, 2.18, 1.799], [-2.518, 4.361, 1.799], [-6.294, 2.18, 1.799], [0.0, 4.361, 1.799], [-3.777, 2.18, 1.799], [-5.036, 4.361, 1.799], [0.0, 2.907, 2.313], [-1.259, 0.727, 2.313], [-5.036, 2.907, 2.313], [-6.294, 0.727, 2.313], [-2.518, 2.907, 2.313], [-3.777, 0.727, 2.313], [-0.002, 2.907, 3.851], [-1.258, 0.728, 3.852], [-5.035, 2.908, 3.854], [-6.295, 0.727, 3.852], [-2.516, 2.906, 3.849], [-3.776, 0.726, 3.853], [-2.516, 1.454, 4.362], [-7.555, 1.453, 4.363], [-3.772, 3.633, 4.364], [-1.26, 3.636, 4.36], [-5.034, 1.453, 4.365], [-6.297, 3.634, 4.366], [0.001, 1.453, 5.904], [-2.518, 1.453, 5.904], [-3.777, 3.634, 5.908], [-1.259, 3.634, 5.903], [-6.295, 3.633, 5.907], [-5.039, 1.454, 5.908], [-1.258, 2.18, 6.416], [-7.553, 4.362, 6.414], [-3.778, 2.179, 6.417], [-6.297, 2.182, 6.415], [-5.038, -0.001, 6.418], [-2.516, -0.0, 6.419], [-1.262, 2.18, 7.972], [-3.779, 2.182, 7.97], [-0.002, 0.001, 7.969], [-6.297, 2.179, 7.966], [-5.037, 4.358, 7.974], [-2.52, 0.001, 7.973], [-0.002, 2.909, 8.442], [-5.04, 2.9, 8.446], [-3.781, 0.731, 8.446], [-1.261, 0.724, 8.446], [-6.293, 0.729, 8.442], [-2.518, 2.91, 8.448], [-7.536, 2.903, 9.864], [-5.041, 2.906, 9.864], [-3.767, 0.728, 9.865], [-1.262, 0.738, 9.866], [-6.305, 0.722, 9.865], [-2.525, 2.91, 9.868], [-5.104, 1.449, 11.72], [-1.21, 3.632, 11.727], [-3.778, 3.63, 12.883], [-0.009, 1.451, 12.946], [-2.534, 1.449, 13.299], [-6.29, 3.631, 13.322], [-1.264, 3.63, 14.444], [-5.039, 1.45, 14.449], [-2.522, 1.452, 15.952], [-6.298, 3.632, 15.968], [-0.006, 1.451, 15.782], [-3.784, 3.631, 15.759], [-1.267, 3.634, 17.25], [-5.036, 1.454, 17.251], [-0.002, 1.455, 18.543], [-3.78, 3.635, 18.537], [-2.521, 1.454, 18.726], [-6.298, 3.634, 18.734]]}, "structure_relaxed_in_r2scan": {"lattice_angstrom": [[0.0, 4.361, 0.0], [-7.553, 0.0, 0.0], [0.001, 0.004, 35.7]], "species": ["Ti", "Ti", "Ti", "Ti", "Ga", "Ga", "Ti", "Ti", "F", "F", "F", "F", "F", "F", "C", "C", "C", "C", "C", "C", "C", "C", "C", "C", "C", "C", "C", "C", "C", "C", "C", "C", "C", "C", "C", "C", "C", "C", "C", "C", "C", "C", "C", "C", "C", "C", "C", "C", "C", "C", "C", "C", "C", "C", "C", "C", "C", "C", "C", "C", "C", "C", "C", "C", "C", "C", "C", "C", "C", "C", "C", "C", "C", "C", "C", "C", "C", "C", "C", "C", "C", "C", "C", "C", "C", "C", "C", "C", "C", "C", "C", "C", "C", "C", "C", "C", "C", "C", "C", "C", "C", "C", "C", "C", "C", "C", "C", "C", "C", "C", "C", "C", "C", "C", "C", "C", "C", "C", "C", "C", "C", "C", "F", "F", "F", "F", "F", "F", "Ti", "Ti", "Ga", "Ga", "Ti", "Ti", "Ti", "Ti", "Ga", "Ga", "Ti", "Ti", "Ti", "Ti", "Ga", "Ga", "Ti", "Ti"], "cartesian_positions_angstrom": [[-5.034, 1.45, -15.134], [-1.257, 3.63, -15.133], [-3.787, 3.63, -13.953], [-0.01, 1.45, -13.952], [-2.524, 1.45, -13.537], [-6.3, 3.63, -13.536], [-5.036, 1.45, -12.491], [-1.26, 3.63, -12.491], [-2.512, 2.902, -9.839], [-3.799, 0.725, -9.842], [-5.042, 2.915, -9.848], [-1.258, 0.725, -9.843], [0.004, 2.908, -9.847], [-6.301, 0.722, -9.845], [-3.778, 0.722, -8.466], [-2.51, 2.902, -8.467], [-5.035, 2.904, -8.475], [-6.296, 0.725, -8.47], [-1.258, 0.72, -8.467], [0.004, 2.904, -8.472], [-6.292, 3.632, -7.971], [-3.773, 3.627, -7.971], [-2.517, 1.447, -7.976], [-1.253, 3.631, -7.971], [-5.036, 1.453, -7.972], [0.0, 1.45, -7.972], [-6.294, 3.63, -6.421], [-3.779, 3.631, -6.421], [-2.517, 1.452, -6.427], [-1.259, 3.632, -6.425], [-5.038, 1.452, -6.423], [0.003, 1.451, -6.424], [-6.296, 2.18, -5.908], [-1.258, 2.179, -5.911], [-7.553, 4.358, -5.912], [-3.776, 2.176, -5.907], [-5.038, -0.001, -5.908], [-2.518, -0.002, -5.91], [-1.256, 2.177, -4.368], [-3.778, 2.179, -4.366], [-6.296, 2.174, -4.37], [-0.001, 4.364, -4.368], [-5.034, 4.362, -4.365], [-2.52, -0.001, -4.367], [-3.776, 0.731, -3.849], [-5.039, 2.903, -3.857], [-1.262, 0.729, -3.85], [-2.517, 2.903, -3.858], [-6.294, 0.726, -3.849], [-7.55, 2.906, -3.857], [-3.777, 0.727, -2.313], [-5.036, 2.907, -2.313], [-1.259, 0.727, -2.313], [-2.518, 2.907, -2.313], [-6.294, 0.727, -2.313], [-7.553, 2.907, -2.313], [-2.518, 1.454, -1.799], [-3.777, 3.634, -1.799], [0.0, 1.454, -1.799], [-1.259, 3.634, -1.799], [-5.036, 1.454, -1.799], [-6.294, 3.634, -1.799], [-2.518, 1.454, -0.257], [-3.777, 3.634, -0.257], [0.0, 1.454, -0.257], [-1.259, 3.634, -0.257], [-5.036, 1.454, -0.257], [-6.294, 3.634, -0.257], [-1.259, 2.18, 0.257], [-2.518, 4.361, 0.257], [-6.294, 2.18, 0.257], [0.0, 4.361, 0.257], [-3.777, 2.18, 0.257], [-5.036, 4.361, 0.257], [-1.259, 2.18, 1.799], [-2.518, 4.361, 1.799], [-6.294, 2.18, 1.799], [0.0, 4.361, 1.799], [-3.777, 2.18, 1.799], [-5.036, 4.361, 1.799], [0.0, 2.907, 2.313], [-1.259, 0.727, 2.313], [-5.036, 2.907, 2.313], [-6.294, 0.727, 2.313], [-2.518, 2.907, 2.313], [-3.777, 0.727, 2.313], [0.001, 2.908, 3.849], [-1.258, 0.727, 3.854], [-5.037, 2.908, 3.848], [-6.293, 0.726, 3.849], [-2.516, 2.909, 3.852], [-3.777, 0.728, 3.852], [-2.518, 1.456, 4.365], [-7.549, 1.456, 4.36], [-3.778, 3.634, 4.365], [-1.256, 3.634, 4.37], [-5.037, 1.456, 4.364], [-6.294, 3.635, 4.362], [0.0, 1.455, 5.903], [-2.516, 1.458, 5.908], [-3.776, 3.635, 5.906], [-1.261, 3.636, 5.913], [-6.292, 3.635, 5.901], [-5.034, 1.456, 5.906], [-1.257, 2.183, 6.426], [-7.551, 4.361, 6.42], [-3.774, 2.184, 6.422], [-6.294, 2.183, 6.42], [-5.034, 0.001, 6.419], [-2.521, 0.005, 6.421], [-1.26, 2.184, 7.972], [-3.778, 2.185, 7.967], [0.003, 0.003, 7.967], [-6.294, 2.181, 7.965], [-5.033, 4.365, 7.966], [-2.518, 0.006, 7.968], [0.004, 2.91, 8.467], [-5.038, 2.912, 8.463], [-3.776, 0.733, 8.46], [-1.258, 0.731, 8.464], [-6.292, 0.727, 8.464], [-2.519, 2.912, 8.467], [-7.552, 2.904, 9.849], [-5.038, 2.918, 9.842], [-3.776, 0.732, 9.832], [-1.252, 0.731, 9.84], [-6.292, 0.724, 9.84], [-2.513, 2.904, 9.845], [-5.026, 1.453, 12.356], [-1.25, 3.634, 12.356], [-3.762, 3.634, 13.403], [0.015, 1.453, 13.401], [-2.498, 1.453, 13.819], [-6.275, 3.634, 13.818], [-1.252, 3.634, 14.998], [-5.03, 1.453, 14.998], [-2.51, 1.453, 16.464], [-6.287, 3.634, 16.464], [0.008, 1.453, 16.344], [-3.768, 3.634, 16.344], [-1.254, 3.634, 17.778], [-5.031, 1.453, 17.778], [0.002, 1.453, 19.096], [-3.775, 3.634, 19.095], [-2.517, 1.453, 19.214], [-6.293, 3.634, 19.214]]}}, {"contact_face": "(10-11)", "contact_strains_percent": [-3.1, -6.1], "area_angstrom2": 27.4, "formula": "C100F10Ga10Ti17", "electron_barrier_eV": 0.28, "hole_barrier_eV": 5.02, "interface_energy_J_per_m2": -3.87, "k_mesh": [6, 4, 1], "largest_force_eV_per_angstrom": 0.197, "relaxation_settled": true, "thickest_mixed_layer_angstrom": 0.0, "contact_atoms": 27, "contact_atoms_over_3.6_angstrom_from_the_semiconductors": 27, "structure_from_the_learned_potential": {"lattice_angstrom": [[0.0, 4.361, 0.0], [-6.294, -2.18, 0.0], [0.937, -1.261, 39.979]], "species": ["Ti", "Ti", "Ti", "Ga", "Ga", "Ti", "F", "F", "F", "F", "F", "C", "C", "C", "C", "C", "C", "C", "C", "C", "C", "C", "C", "C", "C", "C", "C", "C", "C", "C", "C", "C", "C", "C", "C", "C", "C", "C", "C", "C", "C", "C", "C", "C", "C", "C", "C", "C", "C", "C", "C", "C", "C", "C", "C", "C", "C", "C", "C", "C", "C", "C", "C", "C", "C", "C", "C", "C", "C", "C", "C", "C", "C", "C", "C", "C", "C", "C", "C", "C", "C", "C", "C", "C", "C", "C", "C", "C", "C", "C", "C", "C", "C", "C", "C", "C", "C", "C", "C", "C", "C", "C", "C", "C", "C", "C", "C", "C", "C", "C", "C", "F", "F", "F", "F", "F", "Ti", "Ga", "Ga", "Ti", "Ti", "Ti", "Ga", "Ti", "Ga", "Ti", "Ti", "Ti", "Ga", "Ti", "Ga", "Ti", "Ti", "Ti", "Ga", "Ti", "Ga"], "cartesian_positions_angstrom": [[-1.181, 2.112, -15.967], [-5.514, 2.11, -15.931], [-3.332, -0.068, -15.821], [-3.259, 2.114, -14.45], [-5.523, -0.07, -14.342], [-1.25, -0.073, -13.824], [-2.51, -0.01, -11.931], [-6.281, -2.178, -11.934], [-1.265, 2.178, -11.917], [-5.033, 0.006, -11.901], [-3.786, 2.184, -11.896], [-1.261, 2.18, -10.506], [-3.78, 2.178, -10.505], [-5.035, 0.0, -10.505], [-2.514, -0.001, -10.504], [-0.002, 4.356, -10.502], [-2.521, 2.907, -10.025], [-3.775, 0.724, -10.024], [-0.001, 2.903, -10.023], [-1.257, 0.724, -10.032], [-5.038, -1.453, -10.025], [-2.518, 2.902, -8.472], [-3.775, 0.726, -8.473], [-6.296, 0.728, -8.472], [-5.033, -1.458, -8.472], [-1.255, 0.723, -8.476], [-2.512, 1.448, -7.963], [-3.774, -0.726, -7.962], [-5.036, 1.45, -7.96], [-6.292, -0.728, -7.965], [-1.261, 3.632, -7.96], [-2.519, 1.45, -6.419], [-1.256, 3.628, -6.42], [-5.035, 1.454, -6.417], [-3.776, -0.728, -6.419], [0.002, 1.45, -6.421], [-2.514, -0.005, -5.91], [-5.034, -0.001, -5.909], [-6.296, 2.177, -5.906], [-1.258, 2.173, -5.909], [-3.776, 2.18, -5.904], [-6.293, 2.181, -4.366], [-2.515, 0.0, -4.369], [-3.777, 2.179, -4.364], [-1.263, 2.18, -4.368], [-5.034, 0.0, -4.368], [-5.035, -1.453, -3.853], [-2.52, 2.907, -3.854], [-3.774, 0.724, -3.854], [-0.001, 2.905, -3.857], [-1.258, 0.727, -3.853], [-5.036, -1.454, -2.313], [-2.518, 2.907, -2.313], [-3.777, 0.727, -2.313], [0.0, 2.907, -2.313], [-1.259, 0.727, -2.313], [-3.777, -0.727, -1.799], [-1.259, 3.634, -1.799], [-2.518, 1.454, -1.799], [-5.036, 1.454, -1.799], [0.0, 1.454, -1.799], [-3.777, -0.727, -0.257], [-1.259, 3.634, -0.257], [-2.518, 1.454, -0.257], [-5.036, 1.454, -0.257], [0.0, 1.454, -0.257], [-2.518, 0.0, 0.257], [0.0, 4.361, 0.257], [-1.259, 2.18, 0.257], [-3.777, 2.18, 0.257], [-5.036, 0.0, 0.257], [-2.518, 0.0, 1.799], [0.0, 4.361, 1.799], [-1.259, 2.18, 1.799], [-3.777, 2.18, 1.799], [-5.036, 0.0, 1.799], [-1.259, 0.727, 2.313], [-5.036, -1.454, 2.313], [0.0, 2.907, 2.313], [-2.518, 2.907, 2.313], [-3.777, 0.727, 2.313], [-1.262, 0.731, 3.856], [-5.041, -1.448, 3.857], [0.0, 2.906, 3.853], [-2.52, 2.908, 3.854], [-3.78, 0.728, 3.854], [-6.298, -0.723, 4.367], [-3.778, -0.725, 4.366], [-2.522, 1.454, 4.366], [-1.259, 3.635, 4.362], [-5.037, 1.456, 4.363], [-6.298, -0.723, 5.906], [-2.523, 1.455, 5.907], [-3.782, -0.728, 5.908], [-1.262, 3.636, 5.906], [-5.04, 1.455, 5.904], [-5.036, 0.003, 6.415], [-1.264, 2.181, 6.418], [-2.523, -0.0, 6.418], [-3.784, 2.179, 6.417], [-6.296, -2.176, 6.418], [-3.78, 2.184, 7.969], [-6.299, 2.182, 7.971], [-5.04, 0.006, 7.966], [-1.261, 2.181, 7.972], [-2.527, -0.001, 7.976], [-3.78, 0.73, 8.444], [-5.038, -1.449, 8.446], [-2.519, 2.906, 8.45], [-6.296, 0.728, 8.452], [-1.27, 0.727, 8.445], [-5.041, -1.446, 9.845], [-6.292, 0.727, 9.846], [-2.523, 2.908, 9.86], [-1.259, 0.727, 9.874], [-3.8, 0.735, 9.882], [-2.535, 0.855, 11.77], [-4.542, -1.336, 12.289], [-0.533, 3.031, 12.389], [-0.442, 0.851, 13.761], [-4.559, 0.849, 13.871], [-2.598, 3.038, 13.921], [-2.286, 0.856, 15.523], [-0.415, 3.033, 15.655], [-4.885, -1.327, 15.685], [-4.373, 0.852, 17.096], [-2.509, 3.033, 17.295], [-0.637, 0.854, 17.488], [-0.079, 3.035, 18.775], [-4.564, -1.328, 18.962], [-2.754, 0.853, 19.149], [-2.198, 3.032, 20.437], [-0.323, 0.851, 20.628], [-4.756, 0.852, 20.826], [-4.246, -1.328, 22.237], [-2.421, 0.851, 22.269], [-0.548, 3.031, 22.402]]}, "structure_relaxed_in_r2scan": {"lattice_angstrom": [[0.0, 4.361, 0.0], [-6.294, -2.18, 0.0], [0.991, -1.255, 41.423]], "species": ["Ti", "Ti", "Ti", "Ga", "Ga", "Ti", "F", "F", "F", "F", "F", "C", "C", "C", "C", "C", "C", "C", "C", "C", "C", "C", "C", "C", "C", "C", "C", "C", "C", "C", "C", "C", "C", "C", "C", "C", "C", "C", "C", "C", "C", "C", "C", "C", "C", "C", "C", "C", "C", "C", "C", "C", "C", "C", "C", "C", "C", "C", "C", "C", "C", "C", "C", "C", "C", "C", "C", "C", "C", "C", "C", "C", "C", "C", "C", "C", "C", "C", "C", "C", "C", "C", "C", "C", "C", "C", "C", "C", "C", "C", "C", "C", "C", "C", "C", "C", "C", "C", "C", "C", "C", "C", "C", "C", "C", "C", "C", "C", "C", "C", "C", "F", "F", "F", "F", "F", "Ti", "Ga", "Ga", "Ti", "Ti", "Ti", "Ga", "Ti", "Ga", "Ti", "Ti", "Ti", "Ga", "Ti", "Ga", "Ti", "Ti", "Ti", "Ga", "Ti", "Ga"], "cartesian_positions_angstrom": [[-1.021, 2.118, -17.048], [-5.477, 2.121, -16.898], [-3.587, -0.063, -16.79], [-3.192, 2.117, -15.474], [-5.622, -0.057, -15.167], [-1.319, -0.056, -15.284], [-2.507, -0.001, -11.888], [-6.29, -2.177, -11.89], [-1.265, 2.178, -11.894], [-5.028, -0.002, -11.88], [-3.773, 2.18, -11.882], [-1.258, 2.182, -10.531], [-3.773, 2.178, -10.525], [-5.033, -0.002, -10.522], [-2.513, 0.001, -10.527], [0.001, 4.361, -10.529], [-2.515, 2.909, -10.026], [-3.772, 0.723, -10.022], [0.001, 2.906, -10.024], [-1.254, 0.729, -10.026], [-5.034, -1.456, -10.023], [-2.514, 2.909, -8.478], [-3.776, 0.724, -8.475], [-6.293, 0.726, -8.476], [-5.032, -1.456, -8.476], [-1.258, 0.728, -8.476], [-2.519, 1.455, -7.965], [-3.774, -0.729, -7.961], [-5.034, 1.452, -7.963], [-6.29, -0.728, -7.964], [-1.256, 3.635, -7.963], [-2.516, 1.453, -6.423], [-1.257, 3.637, -6.422], [-5.032, 1.45, -6.422], [-3.773, -0.729, -6.42], [0.002, 1.455, -6.422], [-2.516, 0.001, -5.906], [-5.031, -0.003, -5.905], [-6.29, 2.18, -5.911], [-1.258, 2.183, -5.91], [-3.775, 2.179, -5.907], [-6.293, 2.178, -4.37], [-2.517, 0.001, -4.366], [-3.775, 2.181, -4.367], [-1.261, 2.18, -4.37], [-5.034, -0.0, -4.363], [-5.034, -1.455, -3.853], [-2.517, 2.908, -3.852], [-3.775, 0.729, -3.852], [-0.001, 2.905, -3.854], [-1.257, 0.727, -3.854], [-5.036, -1.454, -2.313], [-2.518, 2.907, -2.313], [-3.777, 0.727, -2.313], [0.0, 2.907, -2.313], [-1.259, 0.727, -2.313], [-3.777, -0.727, -1.799], [-1.259, 3.634, -1.799], [-2.518, 1.454, -1.799], [-5.036, 1.454, -1.799], [0.0, 1.454, -1.799], [-3.777, -0.727, -0.257], [-1.259, 3.634, -0.257], [-2.518, 1.454, -0.257], [-5.036, 1.454, -0.257], [0.0, 1.454, -0.257], [-2.518, 0.0, 0.257], [0.0, 4.361, 0.257], [-1.259, 2.18, 0.257], [-3.777, 2.18, 0.257], [-5.036, 0.0, 0.257], [-2.518, 0.0, 1.799], [0.0, 4.361, 1.799], [-1.259, 2.18, 1.799], [-3.777, 2.18, 1.799], [-5.036, 0.0, 1.799], [-1.259, 0.727, 2.313], [-5.036, -1.454, 2.313], [0.0, 2.907, 2.313], [-2.518, 2.907, 2.313], [-3.777, 0.727, 2.313], [-1.258, 0.725, 3.852], [-5.042, -1.457, 3.852], [-0.001, 2.907, 3.85], [-2.522, 2.903, 3.851], [-3.779, 0.724, 3.853], [-6.296, -0.725, 4.368], [-3.782, -0.731, 4.364], [-2.518, 1.449, 4.364], [-1.261, 3.631, 4.362], [-5.037, 1.452, 4.366], [-6.298, -0.727, 5.906], [-2.52, 1.452, 5.902], [-3.776, -0.731, 5.904], [-1.262, 3.635, 5.902], [-5.039, 1.452, 5.906], [-5.034, -0.002, 6.414], [-1.264, 2.181, 6.416], [-2.521, 0.001, 6.418], [-3.777, 2.177, 6.416], [-6.298, -2.181, 6.42], [-3.776, 2.179, 7.962], [-6.298, 2.182, 7.966], [-5.036, -0.0, 7.96], [-1.261, 2.183, 7.962], [-2.519, 0.002, 7.964], [-3.778, 0.726, 8.463], [-5.034, -1.453, 8.46], [-2.519, 2.91, 8.464], [-6.295, 0.728, 8.467], [-1.262, 0.73, 8.465], [-5.038, -1.454, 9.822], [-6.301, 0.732, 9.826], [-2.522, 2.908, 9.828], [-1.264, 0.727, 9.828], [-3.777, 0.728, 9.827], [-2.452, 0.884, 12.927], [-4.438, -1.294, 12.794], [-0.592, 3.073, 13.096], [-0.178, 0.893, 14.396], [-4.596, 0.887, 14.504], [-2.758, 3.07, 14.67], [-2.204, 0.889, 15.984], [-0.376, 3.064, 16.304], [-4.872, -1.3, 16.428], [-4.25, 0.881, 17.643], [-2.467, 3.061, 17.843], [-0.688, 0.874, 18.081], [-0.03, 3.056, 19.267], [-4.54, -1.305, 19.504], [-2.753, 0.876, 19.747], [-2.097, 3.058, 20.937], [-0.317, 0.871, 21.173], [-4.823, 0.87, 21.37], [-4.207, -1.31, 22.598], [-2.403, 0.868, 22.719], [-0.575, 3.044, 23.032]]}}], "notes_on_the_results": {"notes": ["at electron barriers under 0.36 eV the Fermi level is inside r²SCAN's own conduction band, whose electrons may hold the barrier up", "the search could add or remove atoms at the chemical potentials given, as if from a reservoir, and the interface energy includes what that gained; had the two crystals been their only source, with pure elements left over, the same cells would give −3.45 J/m², or less if those elements reacted in turn"]}, "run_times": ["structure search with the learned potential PET-MAD, 2 runs (137 to 146 atoms): 823 to 1,080 s each on 16 vCPUs (AMD EPYC, Intel Xeon).", "r²SCAN relaxation in our DFT code, 2 runs (137 to 146 atoms): 377 to 415 s each on 16 vCPUs (AMD EPYC, Intel Xeon).", "r²SCAN single point in our DFT code, 2 runs (137 to 146 atoms): 251 to 324 s each on 16 vCPUs (AMD EPYC)."]}